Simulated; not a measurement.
{"formula": "Ti6MoZn5", "space_group": "Cmmm", "property": "plasma frequency and Fermi velocity", "method": {"name": "r²SCAN", "program": "The DFT code and BoltzTraP2 26.3.1", "known_error": "In our tests on 28 metals, its plasma frequencies missed the measured ones by 13% in the median and were mostly too high, most of all in the magnets Fe and FeSn, at 1.7 and 2.6 times the measured."}, "notes": ["BoltzTraP2 interpolated the bands from 1283 irreducible k-points. The sums over the Fermi surface are at 300 K, without spin–orbit coupling. The plasma frequency is Drude's, unscreened. All electrons are taken to have one mean free path λ, which isn't calculated. Correlations that make electrons heavier are left out."], "values": {"plasma_frequency_eV": 2.49, "rms_fermi_velocity_1e5_m_per_s": 2.12, "resistivity_times_mean_free_path_1e-16_ohm_m2": 17.7, "lowest_plasma_frequency_eV": 1.84, "highest_plasma_frequency_eV": 2.95, "resistivity_times_mean_free_path_along_best_axis_1e-16_ohm_m2": 12.9, "resistivity_times_mean_free_path_along_worst_axis_1e-16_ohm_m2": 29.6}, "structure": {"cell": {"a": 4.45, "b": 13.294, "c": 6.232}, "sites": [["Ti", "4k", 0, 0, 0.2486], ["Ti", "8n", 0, 0.3349, 0.2464], ["Mo", "2b", 0.5, 0, 0], ["Zn", "2c", 0.5, 0, 0.5], ["Zn", "4i", 0, 0.1635, 0], ["Zn", "4j", 0, 0.1685, 0.5]], "relaxed_in": "r²SCAN", "starting_structure": "a calculated one from the Alexandria database"}, "ground_state": {"method": "r²SCAN", "program": "dft", "energy_above_hull_meV_per_atom": 12, "magnetic_order": "none"}, "notes_on_the_results": {"notes": ["The plasma frequency is 2.95 eV along a, 2.55 along c and 1.84 along b, with a root mean square of 2.49. On their own k-mesh, these sums have 0.81 states per eV and atom at the Fermi level.", "The resistivity times λ is 12.9 × 10⁻¹⁶ Ω m² along a, 17.2 along c and 29.6 along b, with a harmonic mean of 17.7."]}, "run_times": {"this_property": ["r²SCAN single point with band energies, 7 runs (12 atoms, 270 k-points): from 10 s (bands at 83 k-points) to 39 s (bands at 1,283 k-points) on 16 vCPUs (AMD EPYC), summing to 2.2 min.", "BoltzTraP2, band interpolation and Boltzmann transport, 4 runs (12 atoms, 8 bands): from 4 s (478 irreducible k-points) to 10 s (1,283 irreducible k-points) on 4 vCPUs (Intel Xeon), summing to 25 s.", "Together these used 38 vCPU-minutes."]}}